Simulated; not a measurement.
{"formula": "NiRh2F12", "space_group": "P-1", "property": "dielectric response", "method": {"name": "r²SCAN+U+rVV10 (U = 2.4 eV on Ni) finite displacements for the vibrations and the Born charges, by forces and Berry phases, and HSE06 perturbation theory for the electronic permittivity, at 0 K, in its magnetic order", "program": "dft", "known_error": "In our tests of this method on magnetic insulators in which HSE06 gave a value, most of them with a U, the electronic permittivity was typically 5% from the measured one (12 crystals, whose mean errors reached 10%), and the static one typically 7% (15, many measured at room temperature, whose mean errors reached 21%), but no tested crystal was made of layers or chains or had a moment on a 4d or 5d metal."}, "notes": ["Perturbation theory here doesn't take r²SCAN with spin, so the electronic permittivity is HSE06's, on the same structure.", "The indices and the reflectance, at normal incidence, hold well below the gap and above the vibrations, and the polarisability is by Clausius and Mossotti's relation. A single permittivity is a mean over directions, and the single index and the reflectance follow from the mean electronic permittivity. The principal indices are listed lowest first, and the birefringence is their spread.", "Tensors have x along a and y in the plane of a and b, and a Born tensor is that of the atom at its site's listed position, with a row for each direction of the field. An element's sites are numbered in the structure's order.", "The listed frequencies are harmonic, at Γ and transverse, with each degenerate set given once. Stability away from Γ wasn't calculated.", "The remaining notes are on the crystal's structure and ground state.", "r²SCAN+U+rVV10 can choose the wrong magnetic order, or give one to a crystal that really has none."], "caution": "Some of these results are doubtful; see the notes after them.", "structure": {"cell": {"a": 4.853, "b": 5.304, "c": 8.313, "alpha": 74.29, "beta": 89.48, "gamma": 62.58}, "sites": [["Ni", "1a", 0, 0, 0], ["Rh", "2i", 0.2548, 0.5031, 0.7428], ["F", "2i", 0.0198, 0.2596, 0.1259], ["F", "2i", 0.0341, 0.2587, 0.4409], ["F", "2i", 0.0637, 0.2455, 0.7931], ["F", "2i", 0.4518, 0.7343, 0.7026], ["F", "2i", 0.4648, 0.7445, 0.0526], ["F", "2i", 0.4678, 0.7435, 0.3664]], "relaxed_in": "r²SCAN+U+rVV10 (U = 2.4 eV on Ni)", "starting_structure": "a guess, made by putting other elements into another crystal's structure, and relaxing or resizing it with learned potentials"}, "values": {"static_permittivity": 4.94, "electronic_permittivity": 3.22, "ionic_permittivity": 1.72, "refractive_index": 1.79, "principal_refractive_indices": [1.776, 1.796, 1.81], "birefringence": 0.034, "reflectance_below_the_gap": 0.081, "electronic_polarisability_Å3_per_formula_unit": 18.4, "static_permittivity_tensor": [[4.82, -0.19, 0.06], [-0.19, 4.83, -0.19], [0.06, -0.19, 5.17]], "electronic_permittivity_tensor": [[3.24, -0.03, -0.03], [-0.03, 3.25, 0], [-0.03, 0, 3.16]], "born_charges_e": [{"site": "Ni", "mean": 2.55, "tensor": [[2.23, -0.23, -0.75], [0.19, 2.59, 0.05], [0.53, -0.07, 2.82]]}, {"site": "Rh", "mean": 4.16, "tensor": [[4.29, 0.07, 0.46], [-0.39, 4.01, -0.15], [0.05, -0.22, 4.17]]}, {"site": "F1", "mean": -1.21, "tensor": [[-0.67, 0.5, 0.35], [0.33, -1.67, -0.83], [0.21, -1.12, -1.3]]}, {"site": "F2", "mean": -0.69, "tensor": [[-0.67, 0.26, -0.73], [0.25, -0.59, 0.44], [-0.32, 0.25, -0.82]]}, {"site": "F3", "mean": -1.1, "tensor": [[-1.65, -0.8, 0.52], [-0.58, -0.8, 0.4], [0.69, 0.56, -0.85]]}, {"site": "F4", "mean": -0.73, "tensor": [[-1.05, -0.38, 0.15], [-0.42, -0.62, 0.2], [-0.03, 0.03, -0.51]]}, {"site": "F5", "mean": -1.1, "tensor": [[-0.88, 0.31, -0.37], [0.34, -0.71, 0.29], [-0.94, 0.67, -1.72]]}, {"site": "F6", "mean": -0.59, "tensor": [[-0.49, 0.15, -0.02], [0.36, -0.91, -0.38], [0.09, -0.14, -0.38]]}], "infrared_active_frequencies_cm-1": [101, 118, 122, 179, 193, 211, 221, 240, 245, 265, 271, 279, 355, 362, 373, 481, 545, 567, 654, 669, 680], "permittivity_that_each_adds": [0.08, 0.03, 0.02, 0.05, 0.08, 0.08, 0.11, 0.03, 0.04, 0.02, 0.05, 0.05, 0.07, 0.04, 0.07, 0.09, 0.17, 0.32, 0.16, 0.1, 0.07], "other_optical_frequencies_cm-1": [79, 86, 102, 128, 142, 182, 195, 240, 251, 267, 269, 281, 312, 333, 347, 474, 530, 609, 649, 670, 715], "highest_polar_longitudinal_frequency_cm-1": 726}, "ground_state": {"method": "r²SCAN+U+rVV10", "program": "dft", "energy_above_hull_meV_per_atom": 0, "magnetic_order": "antiferromagnetic"}, "notes_on_the_results": {"notes": ["Light that passes straight through the layers has indices of 1.794 and 1.809, which differ by 0.015.", "For a field straight across the layers the static permittivity is 5.17. Of the 1.72 that the ions add to the mean permittivity, 0.32 comes from the vibration at 567 cm⁻¹ (kinetic energy 91% F), 0.17 from that at 545 cm⁻¹ (92% F) and 0.16 from that at 654 cm⁻¹ (77% F and 23% Rh). The lowest vibration that adds 0.1 or more is at 221 cm⁻¹ (55% F and 39% Ni), and adds 0.11. The polar vibrations' mean frequency, weighted by what each adds and taken over inverse squares, is 300 cm⁻¹. That leaves out those under 118 cm⁻¹, which together add only 0.08.", "The lowest optical vibration's kinetic energy is 59% F and 41% Rh, and the highest one's 79% F and 21% Rh.", "Where the gap without exact exchange is narrow or closed, as it is here, HSE06's electronic permittivity can be far off.", "The structure's symmetry forbids piezoelectricity.", "For comparison, the crystal was relaxed again and calculated wholly in PBEsol, with a U of 6.2 eV on Ni and 3.5 eV on Rh, without dispersion forces. Its volume there is 14.3% larger. Its gap on the k-mesh is then 0.69 eV. That gives a mean electronic permittivity of 3.41 and a static one of 4.78, with the lowest vibration at 59 cm⁻¹. That relaxation, and any run in PBEsol with phonons or Berry phases, count in this record's times, but not in its values.", "The remaining notes are on the crystal's structure and ground state.", "The crystal has moments on Rh, which has no U, and in our tests on such compounds the gap in r²SCAN+U+rVV10 was typically a third of HSE06's.", "The ground state leaves out spin–orbit coupling, which is strong on Rh, and can change or remove the moments, and with them the order and any gap."]}, "run_times": {"this_property": ["r²SCAN+U+rVV10 finite-difference Γ-point phonons with their ground state (30 atoms, 112 k-points, spin-polarised): 48 min on 16 vCPUs (Intel Xeon).", "r²SCAN+U+rVV10 single point with Berry-phase polarisation, 46 runs (30 atoms, 175 k-points, spin-polarised): 35 s to 3.2 min each on 16 vCPUs, summing to 85 min.", "HSE06 single point (30 atoms, 24 k-points, spin-polarised): 26 min on 16 vCPUs (AMD EPYC).", "HSE06 DFPT permittivity and Born charges with their ground state (30 atoms, 24 k-points, further k-points of its own for the field's response, spin-polarised): 18 min on 32 vCPUs (AMD EPYC).", "PBEsol+U single point, 3 runs (30 atoms, spin-polarised): from 7 s (36 k-points) to 26 s (96 k-points) on 16 vCPUs, summing to 44 s.", "PBEsol+U search for the lowest filling of the orbitals (30 atoms, 8 k-points, spin-polarised, light settings): 1.8 min on 4 vCPUs (AMD EPYC).", "PBEsol+U relaxation, 3 runs (30 atoms, spin-polarised): from 19 s (48 k-points, 2 steps) to 58 s (54 k-points, 12 steps) on 16 vCPUs (AMD EPYC), summing to 1.9 min.", "PBEsol+U single point with band energies, 2 runs (30 atoms, 96 k-points, spin-polarised): 25 s (bands at 30 k-points) and 69 s (bands at 178 k-points) on 16 vCPUs.", "PBEsol+U DFPT Γ-point phonons, permittivity and Born charges with their ground state (30 atoms, 96 k-points, further k-points of its own for the field's response, spin-polarised): 18 min on 16 vCPUs (AMD EPYC).", "Together these used 58 vCPU-hours."]}}